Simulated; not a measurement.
{"formula": "Eu2P3O10", "space_group": "Cm", "property": "electric field gradients and quadrupole couplings", "method": {"name": "r²SCAN", "program": "dft", "known_error": "In our tests on 74 crystals, none a known magnet or with a U, 83 quadrupole couplings lay typically 10% from the measured ones, but small ones can be far off, and in four salts with nearly degenerate d orbitals Fe's Mössbauer splittings were mostly 1.6 to 3 times too large."}, "notes": ["The gradients are for atoms at rest. Vzz is the tensor's principal value of largest size. A coupling is the size of eQVzz/h, for the isotope's tabulated quadrupole moment Q (Stone, IAEA, INDC(NDS)-0833, 2021). A site's number counts its element's sites in the structure's order.", "Spin–orbit coupling is left out, which can move the gradients at and beside Eu. In our tests it moved some heavy elements' by next to nothing, and Bi's in Bi₂Se₃ by over half.", "The gradients are those of the magnetic state, whose order, uneven filling of the orbitals or slight distortion can give a site a gradient or an asymmetry that the structure's symmetry forbids. Where it makes a site's atoms differ, the largest is given. An NQR line leaves out the hyperfine field of that order, which would split it.", "The remaining notes are on the crystal's structure and ground state.", "r²SCAN can make the volume of a compound of divalent Eu 5% too small. It also binds trivalent Eu too weakly, by about 0.6 eV for each Eu atom beyond its usual error, in our test against measurement.", "r²SCAN can choose the wrong magnetic order in a metal."], "caution": "Some of these results are doubtful; see the notes after them.", "structure": {"cell": {"a": 5.479, "b": 14.542, "c": 4.806, "beta": 99.01}, "sites": [["Eu", "4b", 0, 0.1459, 0], ["P", "2a", 0.4458, 0, 0.7754], ["P", "4b", 0.0754, 0.3372, 0.4768], ["O", "2a", 0.2477, 0, 0.9611], ["O", "2a", 0.7118, 0, 0.9067], ["O", "4b", 0.138, 0.2753, 0.7321], ["O", "4b", 0.3078, 0.3847, 0.4202], ["O", "4b", 0.3848, 0.0854, 0.5714], ["O", "4b", 0.4123, 0.204, 0.224]], "relaxed_in": "r²SCAN", "starting_structure": "a guess, made by putting other elements into another crystal's structure, and relaxing or resizing it with learned potentials"}, "values": {"sites": {"Eu": {"Vzz_1e21_V_per_m2": null}, "P1": {"Vzz_1e21_V_per_m2": -5.97, "asymmetry": 0.51}, "P2": {"Vzz_1e21_V_per_m2": 7.19, "asymmetry": 0.12}, "O1": {"Vzz_1e21_V_per_m2": 8.23, "asymmetry": 0.27, "Vzz_axis": "towards a neighbouring P", "isotope": "17O", "quadrupole_coupling_size_MHz": 5.09, "highest_NQR_line_MHz": 1.51}, "O2": {"Vzz_1e21_V_per_m2": 8.3, "asymmetry": 0.55, "Vzz_axis": "towards a neighbouring P", "isotope": "17O", "quadrupole_coupling_size_MHz": 5.13, "highest_NQR_line_MHz": 1.46}, "O3": {"Vzz_1e21_V_per_m2": 8.43, "asymmetry": 0.46, "Vzz_axis": "towards a neighbouring P", "isotope": "17O", "quadrupole_coupling_size_MHz": 5.22, "highest_NQR_line_MHz": 1.51}, "O4": {"Vzz_1e21_V_per_m2": 8.15, "asymmetry": 0.44, "Vzz_axis": "towards a neighbouring P", "isotope": "17O", "quadrupole_coupling_size_MHz": 5.04, "highest_NQR_line_MHz": 1.46}, "O5": {"Vzz_1e21_V_per_m2": 12.3, "asymmetry": 0.5, "Vzz_axis": "at 25° to its shortest bond (to P)", "isotope": "17O", "quadrupole_coupling_size_MHz": 7.62, "highest_NQR_line_MHz": 2.19}, "O6": {"Vzz_1e21_V_per_m2": 8.33, "asymmetry": 0.3, "Vzz_axis": "towards a neighbouring P", "isotope": "17O", "quadrupole_coupling_size_MHz": 5.16, "highest_NQR_line_MHz": 1.52}}}, "ground_state": {"method": "r²SCAN", "program": "dft", "energy_above_hull_meV_per_atom": 0, "magnetic_order": "ferromagnetic", "kind_of_order_is_decided_in_this_method": false}, "notes_on_the_results": {"notes": ["In 10²¹ V/m², Vzz comes out as +8.53 (asymmetry 0.97) at Eu. That isn't given as a value, since the f shell isn't half full, and this calculation can't be relied on for which of its orbitals are filled.", "By Löwdin's projections, O3's p orbital along the axis of Vzz holds 1.55 electrons, and the two across it 1.76 each on average; O5's p orbital along the axis of Vzz holds 1.48 electrons, and the two across it 1.79 each on average; O6's p orbital along the axis of Vzz holds 1.55 electrons, and the two across it 1.76 each on average. These counts move charge from anions to cations, so they compare only between sites with like neighbours, and to about 0.03 electron. In our tests such counts followed large changes of a gradient, but not always those of about 10%.", "At P1 and P2, a coarser mesh of k-points may change the gradient by up to a quarter, or by 0.04 × 10²¹ V/m² where it is small.", "Where the asymmetry is near 1, Vzz's sign and axis say little.", "The remaining notes are on the crystal's structure and ground state.", "Its Eu has a moment of about 6 μB, which marks it as trivalent, or nearly so. The real trivalent ion has no moment in its ground state, since its orbital moment, which is left out here, cancels its spin. r²SCAN also puts its one empty majority-spin 4f level at or just above the Fermi level, which closes any real gap or makes it far too narrow.", "The magnetic order is undecided, since the lowest states are too close to rank with confidence.", "r²SCAN puts europium's filled 4f states too high, which often closes a gap, and then makes its magnetic order unreliable. In that functional the crystal's electrons nearly fill whole bands, so the real one may well be a semiconductor."]}, "run_times": {"this_property": ["r²SCAN single point with electric field gradients, 2 runs (15 atoms, spin-polarised): 1.7 min (448 k-points) and 6.5 min (1,080 k-points) on 16 vCPUs.", "r²SCAN single point (15 atoms, 448 k-points, spin-polarised): 1.8 min on 16 vCPUs (AMD EPYC).", "Together these used 2.6 vCPU-hours."]}}